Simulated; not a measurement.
{"formula": "LiCoO2", "space_group": "R-3m", "property": "Seebeck coefficient against doping and temperature", "of": {"carriers": "holes"}, "method": {"name": "Boltzmann equation at a constant relaxation time, on r²SCAN+U's bands with spin–orbit coupling", "program": "The DFT code and BoltzTraP2 26.3.1", "known_error": "In our only tests with gaps over 1 eV in r²SCAN, on three oxides and TiCoSb, whose gaps reach 2.2 eV, it fell short of all 14 measured coefficients, typically by a third."}, "notes": ["BoltzTraP2 interpolated the bands from 306 k-points that symmetry leaves distinct, and misses further points near the edges by about 1 meV.", "Each mass is that of one parabolic band with as many holes and the same conductivity or Seebeck coefficient.", "The values without an axis are for grains of all orientations side by side.", "While one sign of carrier conducts, the coefficient depends on how the relaxation time changes with energy, and not on its length. The second set of values has scattering in proportion to the density of states, which in doped crystals missed measurements by more, nearly always falling short, and sometimes had the wrong sign.", "Doping only moves the Fermi level in the static crystal's bands, which is crude at 10²¹ per cm³. Phonon drag and polarons are left out, and whether the crystal can be so doped or so heated isn't calculated.", "The remaining notes are on the crystal's structure and ground state.", "In a compound of low-spin Fe, Co or Ni without moments, the gap in r²SCAN+U can be too wide as well as too narrow."], "caution": "Some of these results are doubtful; see the notes after them.", "structure": {"cell": {"a": 2.807, "c": 14.002}, "sites": [["Li", "3a", 0, 0, 0], ["Co", "3b", 0, 0, 0.5], ["O", "6c", 0, 0, 0.2398]], "relaxed_in": "r²SCAN+U (U = 2.3 eV on Co)", "starting_structure": "a measured one from the Crystallography Open Database"}, "values": {"net_doping_per_cm3": [1e+18, 1e+19, 1e+20, 1e+21], "seebeck_coefficient_microvolt_per_K": {"300 K": [783, 585, 386, 189], "600 K": [841, 643, 444, 246], "900 K": [877, 679, 481, 283]}, "seebeck_coefficient_with_scattering_by_density_of_states_microvolt_per_K": {"300 K": [777, 579, 381, 185], "600 K": [828, 630, 431, 231], "900 K": [852, 654, 455, 255]}, "seebeck_coefficient_by_axis_microvolt_per_K": {"a": {"300 K": [781, 583, 384, 187], "600 K": [840, 641, 443, 245], "900 K": [880, 682, 483, 286]}, "c": {"300 K": [788, 589, 391, 193], "600 K": [844, 646, 447, 248], "900 K": [871, 673, 474, 275]}}, "conductivity_over_relaxation_time_1e18_per_ohm_m_s": {"300 K": [0.0081, 0.081, 0.81, 8.0], "600 K": [0.0077, 0.077, 0.77, 7.7], "900 K": [0.0071, 0.071, 0.7, 6.9]}, "conductivity_over_relaxation_time_by_axis_1e18_per_ohm_m_s": {"a": {"300 K": [0.0085, 0.085, 0.85, 8.4], "600 K": [0.008, 0.08, 0.8, 7.9], "900 K": [0.0073, 0.073, 0.73, 7.2]}, "c": {"300 K": [0.0072, 0.072, 0.72, 7.2], "600 K": [0.0071, 0.071, 0.71, 7.1], "900 K": [0.0065, 0.065, 0.65, 6.4]}}, "fermi_level_below_the_valence_band_top_eV": {"300 K": [-0.18, -0.12, -0.06, 0.01], "600 K": [-0.4, -0.28, -0.16, -0.03], "900 K": [-0.64, -0.46, -0.28, -0.09]}, "conductivity_mass_in_electron_masses": {"300 K": [3.5, 3.5, 3.5, 3.5], "600 K": [3.6, 3.6, 3.7, 3.7], "900 K": [4.0, 4.0, 4.0, 4.1]}, "seebeck_mass_in_electron_masses": {"300 K": [9.4, 9.4, 9.4, 8.7], "600 K": [7.4, 7.4, 7.4, 7.1], "900 K": [6.5, 6.5, 6.5, 6.4]}, "highest_power_factor_over_relaxation_time_1e10_W_per_m_K2_s": {"300 K": 29, "600 K": 46, "900 K": 55}, "doping_at_that_power_factor_per_cm3": {"300 K": 1e+21, "600 K": 1e+21, "900 K": 1e+21}, "seebeck_coefficient_at_that_power_factor_microvolt_per_K": {"300 K": 189, "600 K": 246, "900 K": 283}, "gap_of_these_bands_eV": 2.86}, "ground_state": {"method": "r²SCAN+U", "program": "dft", "energy_above_hull_meV_per_atom": 0, "magnetic_order": "none"}, "notes_on_the_results": {"notes": ["The bands have a gap of 2.86 eV, against a gap of 2.86 eV without spin–orbit coupling.", "Within 0.3 eV of their top, the valence bands have maxima at a point near k = (0.17, 0.01, 1.35) (one valley). Here k is in the reciprocal axes of the conventional cell. Valleys with a barrier of under 15 meV between them count as one.", "The highest power factor is sought among the dopings of 10¹⁷ to 10²¹ per cm³ that give the coefficient the carriers' own sign, and leave the Fermi level within 0.5 eV of the gap. At 300, 600 and 900 K it is still rising at one of those limits."]}, "run_times": {"this_property": ["r²SCAN+U+SOC single point with band energies, 2 runs (4 atoms, 256 k-points): 9 s (bands at 132 k-points) and 12 s (bands at 214 k-points) on 4 vCPUs (AMD EPYC).", "BoltzTraP2, band interpolation and Boltzmann transport (4 atoms, 6 bands, 306 irreducible k-points): 13 s on 4 vCPUs (AMD EPYC).", "BoltzTraP2, band interpolation and search for valleys (4 atoms, 6 bands, 306 irreducible k-points): 5 s on 4 vCPUs (AMD EPYC).", "Together these used 2.6 vCPU-minutes."]}}